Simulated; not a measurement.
{"material": "amorphous La₆₁Si₂₂Al₁₁Zr₆ oxide", "nominal_atomic_percent": {"Al": 4.17, "La": 23.11, "O": 62.12, "Si": 8.33, "Zr": 2.27}, "how_its_cells_were_made": "The learned potential PET-MAD-S 1.6 cooled 6 melts of about 100 atoms (starting temperature 3400 to 4400 K) at 75 to 97 K/ps, with its pressure corrected to DFT's, to 45% of their starting temperature, and then to 300 K in a few ps. VASP, in r²SCAN+rVV10 without spin, then relaxed each glass's atoms and volume at 0 K. Springs kept the hot anions from pairing. So fast a quench leaves more disorder than a real glass has, and the composition may really crystallise or unmix.", "cell": "Number 3 of 6. One cell's values scatter about the glass's.", "atoms_in_the_cell": {"Al": 4, "La": 22, "O": 61, "Si": 8, "Zr": 3}, "structure": {"method": "A learned potential's quench, last relaxed in r²SCAN+rVV10 by our DFT code.", "cubic_cell_side_angstrom": 11.295, "positions_angstrom": {"Al": [[10.98, 4.2, 1.43], [9.93, 4.55, 5.97], [0.41, 10.2, 5.33], [5.05, 5.64, 8.62]], "La": [[4.17, 3.24, 5.88], [2.54, 2.2, 2.3], [7.91, 10.28, 0.21], [1.46, 7.01, 3.62], [5.24, 8.41, 2.48], [5.04, 3.35, 10.73], [6.3, 0.75, 3.57], [5.13, 4.84, 2.88], [2.25, 9.86, 1.17], [8.91, 9.27, 3.97], [8.24, 2.95, 1.04], [1.63, 3.46, 9.09], [1.04, 6.73, 7.16], [9.39, 9.35, 8.1], [6.27, 9.84, 6.55], [7.19, 6.11, 5.94], [9.53, 1.26, 5.82], [4.96, 8.84, 9.76], [2.7, 6.17, 0.22], [1.86, 11.15, 8.05], [10.39, 7.79, 0.8], [9.74, 5.12, 9.32]], "O": [[11.01, 3.09, 5.59], [5.44, 7.72, 4.99], [0.37, 5.37, 5.18], [1.91, 4.03, 6.83], [0.73, 5.57, 9.27], [3.09, 9.08, 3.64], [4.72, 10.8, 4.91], [4.51, 10.8, 8.12], [3.91, 8.21, 0.5], [3.62, 6.44, 2.53], [8.55, 6.27, 10.96], [1.12, 0.37, 1.92], [9.9, 5.91, 7.13], [8.8, 1.02, 8.25], [8.11, 8.34, 6.14], [2.08, 10.86, 5.44], [8.11, 3.15, 9.85], [7.01, 9.94, 2.69], [2.18, 3.44, 4.34], [0.04, 2.69, 2.23], [9.7, 7.18, 3.07], [3.75, 1.42, 0.04], [10.49, 3.57, 11.12], [5.82, 1.53, 6.85], [9.53, 9.16, 10.31], [2.97, 6.46, 5.66], [9.67, 10.05, 1.78], [6.44, 5.01, 0.7], [9.43, 1.03, 0.28], [7.12, 9.51, 8.72], [9.36, 4.79, 2.06], [8.51, 3.51, 6.67], [8.67, 1.57, 2.97], [10.65, 11.06, 4.18], [7.23, 6.25, 3.23], [0.68, 8.82, 8.4], [1.11, 8.02, 10.96], [0.77, 8.54, 2.19], [6.2, 1.55, 1.07], [5.47, 4.85, 5.18], [3.45, 1.88, 8.05], [0.7, 5.62, 1.46], [6.73, 7.88, 0.58], [5.52, 10.58, 11.19], [0.66, 1.15, 9.53], [7.79, 11.1, 5.31], [3.51, 3.99, 1.05], [10.99, 10.92, 6.81], [3.58, 8.91, 6.3], [0.34, 8.47, 5.36], [6.02, 6.45, 9.85], [10.7, 3.2, 8.43], [3.73, 4.83, 9.47], [4.29, 11.25, 2.11], [6.04, 4.3, 8.02], [5.85, 1.6, 9.33], [4.71, 2.58, 3.66], [5.02, 6.91, 7.38], [8.96, 5.09, 4.62], [2.51, 9.94, 9.93], [2.88, 7.49, 9.06]], "Si": [[4.87, 1.07, 8.15], [1.75, 8.52, 9.58], [8.8, 5.84, 3.2], [1.1, 3.93, 5.41], [4.92, 0.53, 0.72], [3.36, 9.95, 4.98], [4.21, 7.39, 6.01], [6.97, 6.4, 11.22]], "Zr": [[7.33, 2.64, 8.07], [10.45, 0.66, 2.21], [10.08, 1.79, 9.7]]}}, "density": {"method": "The volume that VASP's r²SCAN+rVV10 gave after the learned potential's quench.", "known_error": "It was 4% from the measured density (root mean square) in 45 oxide glasses and dense films.", "g_per_cm3": 5.35}, "thermal_conductivity": {"method": "Calculated by the harmonic theory of Allen and Feldman, in r²SCAN+rVV10 without spin, by our plane-wave PAW DFT code. That relaxed the cell's atoms again at its volume, to 0.003 eV/Å, and found its force constants by perturbation theory, at 500 eV and Γ. They were interpolated to 4×4×4 wavevectors, with the long-ranged forces of the Born charges. A mode's diffusivity sums its couplings to the others by the heat flux, and we gave that sum's delta function a Gaussian's standard deviation of 1 meV, which is four spacings of the lower half of the modes. The modes have Bose–Einstein statistics, and the structure is frozen at every temperature. Anharmonicity, the long free paths of sound waves, any electrons' heat and a film's interfaces are left out.", "known_error": "It usually reads low, and it failed its check on films. For about 55 bulk oxide glasses at room temperature, it gave a median 0.8 of the measured value, and 0.65 to 1.1 for eight in ten. About a quarter of those were measured as diffusivities, which we multiplied by our own heat capacities. For 19 oxide and nitride films the median was 0.8 too, but that range was 0.5 to 1.6, and it predicted the changes between one laboratory's films no better than assuming none. In–Zn and In–Ga–Zn oxides read 0.45 to 0.75, and no oxide of Hf or Zr could be checked. Other temperatures are nearly unchecked, and the cold values can be much lower still, as Si₃N₄'s was at 100 K.", "at_300_k_w_per_m_k": 0.704, "along_x_y_and_z_at_300_k_w_per_m_k": [0.745, 0.649, 0.717], "by_temperature_w_per_m_k": {"100 K": 0.383, "150 K": 0.514, "200 K": 0.603, "250 K": 0.663, "300 K": 0.704, "400 K": 0.753, "500 K": 0.781, "600 K": 0.797}}, "dielectric_response": {"method": "Perturbation theory in r²SCAN+rVV10 by our DFT code, on a shifted 2×2×2 mesh, with the ions' part from the harmonic modes at Γ. One soft mode can dominate that part in a cell.", "known_error": "These weren't themselves checked against measurements. In 356 oxide cells both constants were a median 2% above those of a method in VASP, whose static constant erred by about 25% against measured oxides. That one was 1.6 to 1.8 times too high for five of nine films with much La or Zr, and only 0.4 to 0.6 of the four highest measured constants, those of Nb₂O₅, SrTa₂O₆, LaLuO₃ and a bismuth borate.", "electronic_dielectric_constant": 3.76, "static_dielectric_constant": 18.9, "mean_born_charges_e": {"Al": 2.83, "La": 4.05, "O": -2.3, "Si": 3.2, "Zr": 4.69}}, "run_times": ["r²SCAN+rVV10 relaxation, perturbation theory with a field and Allen–Feldman sums in our DFT code (98 atoms): 540 s on 16 vCPUs (AMD EPYC)."]}